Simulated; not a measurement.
{"formula": "Ga2Te3", "space_group": "Cc", "property": "lattice thermal conductivity", "of": {"temperature_K": 300}, "method": {"name": "the phonons' Boltzmann equation with three-phonon, four-phonon and isotope scattering, and wave-like tunnelling between branches, on forces from r²SCAN+rVV10", "program": "The DFT code, phono3py 4.13 and FourPhonon 1.3, with our own scripts for the force constants", "known_error": "In our test of r²SCAN near 300 K on 44 crystals that are bonded in three dimensions, it lay typically 13% above single crystals' measured values and 50% above polycrystals', and one in ten was off by a factor of 2."}, "notes": ["The conductivity is a mean over directions, for the perfect lattice as it is at 0 K, whether or not that survives to this temperature.", "The force constants were fitted to the forces in 142 randomly displaced supercells, with Born charges found by perturbation theory with r²SCAN.", "The strongest bonds set the cubic forces' share, which says little of a loosely held atom.", "The carriers' medians are weighted by the heat that each mode carries, and that of the free path needn't be the product of the other two. These medians follow whichever modes still carry the heat, so more scattering can raise them.", "Branches are counted from the lowest at each wavevector.", "The phonons' mesh has 810 wavevectors, and a listed mode's share of the heat is that of all its equivalent wavevectors together. The modes nearest Γ also stand for the longer waves that the mesh misses, so their shares, and those of the lowest frequencies, depend on the mesh.", "Tunnelling between branches is in the conductivity, and is left out of the shares of the heat and of the medians.", "The grains' walls are taken to scatter every phonon. The values by axis within one grain have the bulk crystal's tunnelling.", "An element's sites are numbered in the order in which the structure lists them.", "Wavevectors q are in the reciprocal axes of the conventional cell. After ≡ comes the shortest equivalent one.", "The values leave out spin–orbit coupling.", "The remaining notes are on the crystal's structure and ground state.", "Without spin–orbit coupling, a narrow gap in r²SCAN+rVV10 of a compound of Sb, Te, Hg or Tl can be too wide as well as too narrow.", "With spin–orbit coupling a gap in r²SCAN+rVV10 is usually too narrow, so it needn't be nearer the real one than the gap without."], "structure": {"cell": {"a": 7.231, "b": 12.634, "c": 7.21, "beta": 108.83}, "sites": [["Ga", "4a", 0, 0.0866, 0], ["Ga", "4a", 0.0283, 0.2497, 0.5032], ["Te", "4a", 0.1275, 0.4176, 0.3581], ["Te", "4a", 0.1384, 0.2637, 0.8915], ["Te", "4a", 0.1697, 0.0772, 0.3873]], "relaxed_in": "r²SCAN+rVV10", "starting_structure": "a calculated one from the Materials Project"}, "values": {"conductivity_W_per_m_K": 3.2, "conductivity_by_axis_W_per_m_K": {"a": 3.5, "b": 2.6, "c": 3.7}, "principal_conductivities_W_per_m_K": [2.6, 3.4, 3.7], "isotopically_pure_conductivity_W_per_m_K": 3.3, "conductivity_in_100_nm_grains_W_per_m_K": 2.0, "conductivity_by_axis_within_one_100_nm_grain_W_per_m_K": {"a": 2.1, "b": 1.5, "c": 2.3}, "frequency_below_which_heat_is_carried_in_100_nm_grains_cm-1": {"50%": 37, "90%": 74}, "percent_of_heat_by_the_lowest_three_branches_in_100_nm_grains": 66, "lattice_thermal_diffusivity_mm2_per_s": 2.5, "isochoric_heat_capacity_MJ_per_m3_K": 1.28, "heat_carriers": {"median_free_path_nm": 67, "median_speed_km_per_s": 1.7, "median_lifetime_ps": 37, "percent_of_heat_capacity_that_carries_half_the_heat": 1.3}, "frequency_below_which_heat_is_carried_cm-1": {"50%": 31, "90%": 67}, "percent_of_heat_by_frequency_cm-1": {"0 to 20": 25, "20 to 30": 23, "30 to 40": 25, "40 to 50": 8, "50 to 60": 4, "60 to 70": 6, "70 to 80": 4, "over 80": 4}, "percent_of_heat_by_branch": {"1": 30, "2": 27, "3": 20, "4": 3, "5": 2, "6": 2, "7 to 30": 15}, "modes_that_carry_the_most_heat": [{"branch": 1, "at": "q = (0, 1/5, 1/9)", "equivalent_wavevectors": 4, "frequency_cm-1": 13, "speed_km_per_s": 2.1, "lifetime_ps": 130, "percent_of_heat": 1.7}, {"branch": 3, "at": "q = (1/9, 1/5, 0)", "equivalent_wavevectors": 4, "frequency_cm-1": 23, "speed_km_per_s": 2.9, "lifetime_ps": 62, "percent_of_heat": 1.7}, {"branch": 3, "at": "q = (0, 1/5, 1/9)", "equivalent_wavevectors": 4, "frequency_cm-1": 24, "speed_km_per_s": 3.0, "lifetime_ps": 50, "percent_of_heat": 1.5}, {"branch": 3, "at": "q = (0, 1/5, 0)", "equivalent_wavevectors": 2, "frequency_cm-1": 16, "speed_km_per_s": 2.9, "lifetime_ps": 88, "percent_of_heat": 1.4}, {"branch": 3, "at": "q = (1/9, 0, −1/9)", "equivalent_wavevectors": 2, "frequency_cm-1": 19, "speed_km_per_s": 3.0, "lifetime_ps": 84, "percent_of_heat": 1.4}, {"branch": 3, "at": "q = (1/9, 0, 0)", "equivalent_wavevectors": 2, "frequency_cm-1": 19, "speed_km_per_s": 3.4, "lifetime_ps": 68, "percent_of_heat": 1.4}, {"branch": 3, "at": "q = (1/9, 1/5, −1/9)", "equivalent_wavevectors": 4, "frequency_cm-1": 27, "speed_km_per_s": 3.0, "lifetime_ps": 44, "percent_of_heat": 1.3}, {"branch": 3, "at": "q = (0, 0, 1/9)", "equivalent_wavevectors": 2, "frequency_cm-1": 20, "speed_km_per_s": 3.6, "lifetime_ps": 54, "percent_of_heat": 1.3}], "heat_capacity_weighted_anharmonic_linewidth_percent_of_frequency": 1.1, "cubic_forces_at_classical_thermal_displacements_percent_of_harmonic": 18, "four_phonon_percent_of_heat_carrying_phonons_scattering": 12, "tunnelling_percent_of_conductivity": 2}, "measured": ["Measured on Ga2Te3 (zinc-blende, F-43m): thermal conductivity 0.5 W/(m K) (polycrystal, approximate, nearly temperature independent, fully dense, with vacancy planes).", "Measured on Ga2Te3 (α, F-43m): thermal conductivity 0.47 W/(m K) (300 K).", "Measured on Ga2Te3 (sphalerite, F-43m): thermal conductivity 1.4 W/(m K) (approximate).", "Measured on Ga2Te3 (defect zinc blende, F-43m): thermal conductivity 0.469 W/(m K) (lattice part).", "Measured on Ga2Te3 (F-43m): thermal conductivity 0.5 W/(m K) (lowest value, nearly temperature independent).", "Measured on Ga2Te3 (sphalerite, F-43m): thermal conductivity 0.469 W/(m K) (300 K, lattice part)."], "ground_state": {"method": "r²SCAN+rVV10", "program": "dft", "energy_above_hull_meV_per_atom": 0, "magnetic_order": "none"}, "notes_on_the_results": {"notes": ["The direction of the lowest principal value lies along b.", "The conductivity would be 15% higher without four-phonon scattering, and unchanged in the relaxation-time approximation.", "Our own correction for the longest sound waves, which phono3py's mesh samples poorly, gives 11% of the conductivity.", "Tunnelling isn't calculated again for the mean values without four-phonon scattering, with one isotope of each element and in grains, but is held at 0.06 W/(m K).", "By the fitted force constants, the lowest optical mode at Γ is 40 cm⁻¹, moving the atoms mostly along a, with 74% of its kinetic energy on Te (39% on Te1 and 18% on Te3) and 26% on Ga (13% on Ga1 and 13% on Ga2); and the lowest mode of the waves that double the cell, at the zone-boundary point q = (1, 0, 0) ≡ (0, 1, 0), is 32 cm⁻¹, with 72% of its kinetic energy on Te (30% on Te2 and 26% on Te1) and 28% on Ga (18% on Ga2). Under 40 cm⁻¹ the fit can be off by tens of cm⁻¹, and can hide a weak instability.", "A separate calculation of its harmonic spectrum, by frozen waves, found no imaginary mode at its own wavevectors."]}, "run_times": {"this_property": ["Drawing of randomly displaced supercells: 2 s on 4 vCPUs (Intel Xeon).", "r²SCAN+rVV10 single point, 138 runs: from 7 s (30 atoms, 9 k-points) to 32 s (50 atoms, 6 k-points) on 16 vCPUs (AMD EPYC), summing to 41 min.", "r²SCAN+rVV10 single point, 8 runs (30 atoms, 6 k-points): 27 to 29 s each on 4 vCPUs (AMD EPYC), summing to 3.7 min.", "r²SCAN DFPT permittivity and Born charges with their ground state (10 atoms, 80 k-points, 6×6×6 k-mesh for the density and further k-points of its own for the field's response): 3.3 min on 16 vCPUs (AMD EPYC).", "phono3py and FourPhonon, phonon Boltzmann transport with three-phonon scattering and randomly sampled four-phonon processes, after a fit of force constants to given forces (10 atoms, 810 three-phonon q-points): 6.7 min on 16 vCPUs (AMD EPYC).", "Together these used 14 vCPU-hours."]}}